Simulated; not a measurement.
{"formula": "KBiMnCl6", "space_group": "P-31c", "property": "effective masses", "method": {"name": "r²SCAN+U+rVV10 without spin–orbit coupling or phonons, as the bare bands' conductivity masses, averaged over each edge's carriers at 300 K", "program": "The DFT code and BoltzTraP2 26.3.1"}, "notes": ["A carrier's mass is the harmonic mean over directions.", "The distance to the next band is the least at one k-point, among the states within 0.1 eV of the edge.", "A density-of-states mass is that of one band with both spins which would hold as many carriers.", "Spin–orbit coupling on its heavy atoms can change the masses markedly.", "The moments are held in their order, which a real crystal may have lost at 300 K. Another order, even of nearly the same energy, can halve or double a heavy mass.", "These masses can depend strongly on the U, and with the same U two codes differed by a quarter in one of our tests. Real carriers in such a crystal may hop as small polarons, which are left out.", "Coordinates of k are in the reciprocal axes of the conventional cell.", "The remaining notes are on the crystal's structure and ground state.", "In our tests on five chlorides and bromides, the gap in r²SCAN with a U was up to 1.5 eV too narrow.", "With spin–orbit coupling a gap in r²SCAN+U+rVV10 is usually too narrow, so it needn't be nearer the real one than the gap without.", "r²SCAN+U+rVV10 can choose the wrong magnetic order, or give one to a crystal that really has none."], "caution": "Some of these results are doubtful; see the notes after them.", "structure": {"cell": {"a": 6.839, "c": 13.055}, "sites": [["K", "2b", 0, 0, 0], ["Bi", "2c", "1/3", "2/3", 0.25], ["Mn", "2d", "2/3", "1/3", 0.25], ["Cl", "12i", 0.0192, 0.3788, 0.6357]], "relaxed_in": "r²SCAN+U+rVV10 (U = 1.7 eV on Mn)", "starting_structure": "a calculated one from the Alexandria database"}, "values": {"electron_mass_mₑ": 1.6, "electron_masses_by_direction_mₑ": {"in the ab plane": 1.2, "along c": 5.4}, "electron_density_of_states_mass_mₑ": 1.2, "effective_density_of_conduction_states_at_300_K_per_cm3": 3.1e+19, "conduction_bottom_at": "Γ", "distance_to_the_next_conduction_band_of_its_spin_eV": 0.0, "distance_to_the_conduction_bottom_of_the_other_spin_eV": 0.07, "hole_mass_mₑ": 22, "hole_masses_by_direction_mₑ": {"in the ab plane": 19, "along c": 31}, "hole_density_of_states_mass_mₑ": 11, "effective_density_of_valence_states_at_300_K_per_cm3": 9.2e+20, "valence_top_at": "near k = (0.67, −0.33, 0.42)", "distance_to_the_next_valence_band_of_its_spin_eV": 0.0, "distance_to_the_valence_top_of_the_other_spin_eV": 0.38}, "ground_state": {"method": "r²SCAN+U+rVV10", "program": "dft", "energy_above_hull_meV_per_atom": 17, "magnetic_order": "ferromagnetic", "kind_of_order_is_decided_in_this_method": false}, "notes_on_the_results": {"notes": ["The remaining notes are on the crystal's structure and ground state.", "The magnetic order is undecided, since the lowest states are too close to rank with confidence.", "The gap depends on the order: in r²SCAN+U+rVV10 and on the same k-points, another state, with opposed spins and no net moment, has a gap that is 0.06 eV wider."], "on_the_method": {"known_error": "We have no test on magnets or on bands as narrow as its holes', whose masses depend strongly on the functional and the U, and whose real carriers often hop as small polarons."}}, "run_times": {"this_property": ["r²SCAN+U+rVV10 single point with band energies, 6 runs (18 atoms, 75 k-points, spin-polarised): from 9 s (bands at 3 k-points) to 4.2 min (bands at 320 k-points) on 16 vCPUs (Intel Xeon), summing to 7.1 min.", "BoltzTraP2, band interpolation and Boltzmann transport (18 atoms, 18 bands, 43 irreducible k-points): 4 s on 4 vCPUs (AMD EPYC).", "Together these used 1.9 vCPU-hours."]}}